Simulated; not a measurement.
{"formula": "RbGdMgTe3", "space_group": "Cmcm", "property": "orbital make-up of the electronic states", "method": {"name": "r²SCAN+rVV10, with Löwdin's projections of the states", "program": "our DFT code", "known_error": "In our tests on 61 crystals, our DFT code and VASP agreed within 0.05 eV on a centre and 1 point on a share nine times in ten, but another choice of orbitals often changes a share by 10 to 60% of itself, and typically moves a centre by 0.1 eV, or by 0.3 for an early metal's d and 0.7 for a metal's p."}, "notes": ["Our DFT code projects the states on free atoms' orbitals, made orthogonal by Löwdin's method, and our own script averages over energy, so counts and shares are approximate.", "A shell's centre is the mean energy of the middle 80% of its filled states, over all its element's atoms, and its marks are the means around their 10% and 90% points. Its count includes its share of the bonds, so a formally empty shell has one too.", "r²SCAN puts Gd's filled 4f states about 3 eV too high, and its empty ones too low.", "Energies are from the valence-band top, and states are counted down to −12 eV, or −17 for Rb 4p, Gd 5d, Te 5s and Te 5p. A shell may have gaps between its marks, so its centre is a mean and needn't be a level. Weight in a distant band can pull a mark far out, and the centre too.", "The shares of the highest filled and the lowest empty state are means over any states that are degenerate with them. Those within 0.3 eV can differ, since a flatter band nearby can outweigh that state.", "The rest of the states lies in shells that aren't named, such as most elements' outer s, or in no orbital, as between the atoms. Most metals' empty p shells aren't projected on, so their neighbours' counts and shares take in part of that weight.", "The d shell of Gd is wide enough to take in part of the neighbours' states, so its weight in the filled states can be too high.", "These states are calculated without spin–orbit coupling, which would split Gd 4f, Rb 4p and Te 5p.", "The remaining notes are on the crystal's structure and ground state.", "The gap in r²SCAN+rVV10 is typically 20 to 30% too narrow, by our tests.", "With spin–orbit coupling a gap in r²SCAN+rVV10 is usually too narrow, so it needn't be nearer the real one than the gap without.", "r²SCAN+rVV10 can choose the wrong magnetic order, or give one to a crystal that really has none."], "caution": "The crystal's structure or ground state is in some doubt; see the notes after the results.", "structure": {"cell": {"a": 4.521, "b": 15.958, "c": 11.864}, "sites": [["Rb", "4c", 0, 0.2528, 0.25], ["Gd", "4a", 0, 0, 0], ["Mg", "4c", 0, 0.5374, 0.25], ["Te", "4c", 0, 0.9329, 0.25], ["Te", "8f", 0, 0.3706, 0.5542]], "relaxed_in": "r²SCAN+rVV10", "starting_structure": "a calculated one, made by putting other elements into a structure from the Materials Project or the Crystallography Open Database and relaxing it with the learned potential PET-OMat"}, "values": {"filled_shells": {"Rb 4p": {"electrons_per_atom": 6.0, "centre_eV": -10.92, "lower_mark_eV": -11.1, "upper_mark_eV": -10.5}, "Gd 5d": {"electrons_per_atom": 1.9, "centre_eV": null, "lower_mark_eV": null, "upper_mark_eV": -1.0}, "Gd 4f": {"electrons_per_atom": 7.1, "centre_eV": -5.04, "lower_mark_eV": -5.1, "upper_mark_eV": -5.0}, "Te 5s": {"electrons_per_atom": 1.8, "centre_eV": -10.03, "lower_mark_eV": -10.8, "upper_mark_eV": -8.9}, "Te 5p": {"electrons_per_atom": 4.9, "centre_eV": -1.58, "lower_mark_eV": -3.0, "upper_mark_eV": -0.5}}, "shares_within_0.3_eV_of_the_valence_band_top_percent": {"Te 5p": 93, "Gd 4f": 3, "Gd 5d": 2, "the rest": 3}, "shares_within_0.3_eV_of_the_conduction_band_bottom_percent": {"Gd 4f": 93, "Gd 5d": 4, "Te 5p": 1, "the rest": 2}, "shares_of_the_highest_filled_state_percent": {"Te 5p": 94, "Gd 4f": 4, "the rest": 2}, "shares_of_the_lowest_empty_state_percent": {"Gd 4f": 84, "Gd 5d": 11, "Te 5p": 1, "the rest": 4}}, "ground_state": {"method": "r²SCAN+rVV10", "program": "our DFT code", "energy_above_hull_meV_per_atom": 9, "magnetic_order": "antiferromagnetic"}, "notes_on_the_results": {"notes": ["Part of Gd 5d lies far down, among the s bands, which pull its lower mark down to −8.8 eV, and can pull its centre too, which comes out at −2.41 eV, so neither is given as a value.", "The highest energy at which Rb 4p holds most of the states is −10.74 eV, with no empty range between that and the next filled states.", "The remaining notes are on the crystal's structure and ground state.", "The ground state's band edges weren't searched for again with spin–orbit coupling, so its gap with that may be too wide."]}, "run_times": {"this_property": ["Our DFT code, r²SCAN+rVV10 single point with density of states (24 atoms, 36 k-points, 245-point k-mesh for the density of states, spin-polarised): 72 min on 16 vCPUs (Intel Xeon).", "Our DFT code, r²SCAN+rVV10 single point with density of states (24 atoms, 36 k-points, 245-point k-mesh for the density of states, spin-polarised): 6.7 min on 32 vCPUs (Intel Xeon).", "Together these used 23 vCPU-hours."]}}